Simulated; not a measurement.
{"formula": "SrSnSe2", "space_group": "Cm", "property": "Mössbauer parameters", "of": {"nucleus": "119Sn"}, "method": {"name": "r²SCAN+rVV10", "program": "dft", "known_error": "In our tests its isomer shifts missed 27 measured ones by 0.12 mm/s on average, and its splittings were typically a quarter off, and too large for tin(II)."}, "notes": ["The parameters are for atoms at rest. Velocities are for the γ ray of 23.87 keV. The splitting has the sign of eQVzz, for the excited level's tabulated quadrupole moment Q of −132 mb (Stone, IAEA, INDC(NDS)-0833, 2021).", "The isomer shift is against CaSnO₃ or SnO₂, from the density at the nucleus by a straight line that is fitted to the measured shifts of 27 sites. How well it ranks similar crystals hasn't been tested.", "Spin–orbit coupling is left out, which can move the gradients at and beside Sn. In our tests it moved some heavy elements' by next to nothing, and Bi's in Bi₂Se₃ by over half.", "Where the asymmetry is near 1, the signs and Vzz's axis say little."], "caution": "The crystal's structure or ground state is in some doubt; see the notes after the results.", "structure": {"cell": {"a": 6.189, "b": 6.137, "c": 6.192, "beta": 89.62}, "sites": [["Sr", "2a", 0, 0, 0], ["Sn", "2a", 0.4827, 0, 0.5201], ["Se", "2a", 0.0305, 0, 0.5023], ["Se", "2a", 0.4986, 0, 0.9703]], "relaxed_in": "r²SCAN+rVV10", "starting_structure": "a calculated one from the Alexandria database"}, "values": {"sites": {"Sn": {"isomer_shift_mm_per_s": 3.56, "quadrupole_splitting_mm_per_s": -0.58, "Vzz_1e21_V_per_m2": 6.28, "asymmetry": 0.83, "Vzz_axis": "along b (towards a neighbouring Se)"}}}, "ground_state": {"method": "r²SCAN+rVV10", "program": "dft", "energy_above_hull_meV_per_atom": 18, "magnetic_order": "none"}, "notes_on_the_results": {"notes": ["By Löwdin's projections, Sn's valence shell holds 1.84 s and 1.75 p electrons, of which the p orbital along the axis of Vzz holds 0.56 electrons, and the two across it 0.59 each on average. These counts move charge from anions to cations, so they compare only between sites with like neighbours, and to about 0.03 electron. In our tests an imbalance of under 0.2 electron followed the gradient poorly. In a few test crystals an s electron was worth about +3.6 mm/s of shift, and a p electron −0.4.", "The remaining notes are on the crystal's structure and ground state.", "At its size, the gap in r²SCAN+rVV10 is typically 20 to 40% too narrow, by our tests, and can be under half the real one."]}, "run_times": {"this_property": ["r²SCAN+rVV10 single point with electric field gradients (4 atoms, 300 k-points): 13 s on 4 vCPUs (AMD EPYC).", "r²SCAN+rVV10 single point (4 atoms, 300 k-points): 24 s on 4 vCPUs (AMD EPYC).", "Together these used 2.5 vCPU-minutes."]}}